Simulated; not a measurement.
{"formula": "EuNiH3", "space_group": "Pm-3m", "property": "optical response and colour of a metal", "method": {"name": "r²SCAN", "program": "dft", "known_error": "In our tests on 21 metals, its reflectance near 633 nm missed the measured one by 4 percentage points in the median, but by 19 to 28 in copper, TiN and AuAl₂, and in an earlier test by 38 in VN."}, "notes": ["The spectrum is that of independent particles, without local fields or spin–orbit coupling. The free electrons' damping isn't calculated, but taken as 0.1 eV. The transitions between bands are smeared by 0.1 eV, and their lifetimes, which would smooth peaks and dips, are left out.", "A reflectance is a flat surface's at normal incidence, and the colour is that of its mirror reflection in daylight. They and ε are means over polarisations. The film is free-standing and has that mean ε, and the sunlight is AM1.5G. The sphere is far smaller than the wavelength, and a value for a range is a mean over photon energy.", "These are the figures of the magnetic order that is given, and can change much with that order. The plasma energy and colour can be far off if the moments are false. r²SCAN misplaces the f levels of Eu, so the transitions from or to them are unreliable.", "The lowest plasmon is taken as the first energy at which ε₁ rises through zero with an ε₂ under 2, or under 5 if that zero is sharp. The strongest peak of energy loss can lie far higher. Over 8 eV ε₁ often grazes zero, so the plasmon can be many eV wide, and another zero could have counted. Its energy hasn't been tested against measurement.", "The remaining notes are on the crystal's structure and ground state.", "r²SCAN puts Eu's filled 4f levels too high, which narrows the gap of a compound of divalent Eu or closes it, and its volume can be 5% too small.", "r²SCAN can choose the wrong magnetic order in a metal."], "structure": {"cell": {"a": 3.606}, "sites": [["Eu", "1a", 0, 0, 0], ["Ni", "1b", 0.5, 0.5, 0.5], ["H", "3c", 0, 0.5, 0.5]], "relaxed_in": "r²SCAN", "starting_structure": "a calculated one from the Open Quantum Materials Database"}, "values": {"unscreened_plasma_energy_of_free_electrons_eV": 4.17, "lowest_plasmon_eV": 9.1, "interband_onset_eV": null, "reflectance_percent": {"450 nm": 30, "550 nm": 27, "633 nm": 24, "650 nm": 24}, "permittivity_at_633_nm": {"ε1": 3.0, "ε2": 5.1}, "interband_ε2": {"0.5 eV": 43, "0.75 eV": 15, "1 eV": 1.5, "1.25 eV": 1.0, "1.5 eV": 2.3, "2 eV": 5.0, "3 eV": 6.2, "5 eV": 3.0}, "colour_CIELAB": {"L*": 59, "a*": -3, "b*": -4, "C*": 6}, "sunlight_absorbed_by_an_opaque_piece_percent": 53, "daylight_through_a_10_nm_film_percent": 55, "absorption_of_a_small_sphere_in_water_um2_per_um3": {"400 to 700 nm": 20, "700 to 1350 nm": 21}, "mean_interband_ε2_from_800_to_2500_nm": 11}, "ground_state": {"method": "r²SCAN", "program": "dft", "energy_above_hull_meV_per_atom": 20, "magnetic_order": "ferromagnetic"}, "notes_on_the_results": {"notes": ["The mean ε₁ first rises through zero at 1.52 eV, but with an ε₂ of 2.9 that is too damped to count as a plasmon. With such a loss a zero counts only if its width is under a fifth of its energy, and this one's width is 0.34 eV. The lowest zero that is sharp, or has little loss, is the plasmon at 9.10 eV.", "Up to 8 eV, the mean ε₂ of the transitions between bands has a local peak of 7.2 at 2.6 eV. It is already over 1 at 0.3 eV, the lowest energy that is looked at, so no onset is given. But it falls under 1 higher up. Counting only energies below 5 eV, it stays there longest from 1.04 eV, and that stretch ends at 1.25 eV. A clear window, in which it stays under 1 just above the plasmon, is looked for only where the plasmon lies under 5 eV.", "Between 0.5 and 5 eV, a small sphere of it in water absorbs with its most prominent peak at 1.36 eV, where its cross-section for each volume is 74 μm² per μm³ and ε is −3.7 + 2.0i. The sphere's plasmon needs ε₁ near −3.5 and a small ε₂."]}, "run_times": {"this_property": ["r²SCAN single point with independent-particle optics (5 atoms, 2,048 k-points, 57 bands, k·p interpolation between the k-points, spin-polarised): 79 s on 4 vCPUs (Intel Xeon)."]}}